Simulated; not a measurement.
{"formula": "LiSr2AtO6", "space_group": "C2/m", "property": "spin–orbit splittings at the band edges", "method": {"name": "r²SCAN with spin–orbit coupling", "program": "dft", "known_error": "In our tests on 11 semiconductors with no atom heavier than tellurium, r²SCAN's split-off energies were typically 5% under the measured ones (in Carrier and Wei, arXiv:cond-mat/0403409), while its gaps are usually too narrow, and its spin splittings have had only one test against measurement (Sakano et al., arXiv:1205.3005)."}, "notes": ["The bands, and so the gap, were made self-consistent with spin–orbit coupling, with no atom moved.", "The crystal has an inversion, which with time reversal keeps every level twofold, so no band's spins are split.", "Coordinates of k are in the reciprocal axes of the conventional cell.", "The remaining notes are on the crystal's structure and ground state.", "Nearly all the compounds of At from which the hull is built are copies of like elements' compounds, so a missing competing phase is likelier than usual.", "Spin–orbit coupling, left out unless a result names it, is strong in At. In our r²SCAN tests it raised four astatides' formation energies by 0.2 eV per At atom, lowered KAtF₄'s by as much, and narrowed the astatides' gaps by up to 0.9 eV.", "The gap in r²SCAN is typically 20 to 30% too narrow, by our tests."], "values": {"r²SCAN_gap_without_the_coupling_eV": 1.74, "r²SCAN_gap_with_the_coupling_eV": 1.78, "valence_top_at": "zone-boundary point k = (1, 0, 0)", "conduction_bottom_at": "Γ", "valence_spin_splitting_meV": 0, "valence_spin_splitting_coefficient_α_eV_Å": 0, "conduction_spin_splitting_meV": 0, "conduction_spin_splitting_coefficient_α_eV_Å": 0}, "structure": {"cell": {"a": 9.92, "b": 5.703, "c": 5.793, "beta": 125.48}, "sites": [["Li", "2a", 0, 0, 0], ["Sr", "4i", 0.2507, 0, 0.7451], ["At", "2d", 0, 0.5, 0.5], ["O", "4i", 0.2597, 0, 0.1898], ["O", "8j", 0.0379, 0.2558, 0.2993]], "relaxed_in": "r²SCAN", "starting_structure": "a guess, made by putting other elements into another crystal's structure, with its cell estimated from like compounds, by learned potentials and a fit to DFT's volumes"}, "ground_state": {"method": "r²SCAN", "program": "dft", "energy_above_hull_meV_per_atom": 0, "magnetic_order": "none"}, "notes_on_the_results": {"notes": ["Without the coupling, neither edge is a threefold level that lies clear of the other bands, so no split-off energy is given.", "The remaining notes are on the crystal's structure and ground state.", "The crystal's relaxation began in space group P-1 with 10 atoms in the primitive cell, and ended within 0.03 Å of the higher symmetry of space group C2/m."]}, "run_times": {"this_property": ["r²SCAN+SOC single point with band energies (10 atoms, 4×4×4 k-mesh, with a search for the band edges over many further k-points): 5.5 min on 16 vCPUs (Intel Xeon)."]}}